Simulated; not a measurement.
{"formula": "Ti2AlC", "space_group": "P6_3/mmc", "property": "vacancy", "of": {"defect": "Al vacancy", "charge": 0}, "method": {"name": "r²SCAN supercell, relaxed in a fixed cell", "program": "dft", "known_error": "In 25 pure metals the vacancy's energy was 0.3 eV from the measured one on average and up to 1.1 eV off; no alloy or metallic compound was checked, and of magnetic compounds only two oxides, whose O vacancies were 0.3 and 0.9 eV too high."}, "notes": ["It is in a supercell of 96 atoms that repeats every 10.6 Å.", "In the compound the chemical potential of Al is at most its element's, and wherever it is lower, the vacancy costs less by as much."], "values": {"formation_energy_with_its_atom_put_in_its_element_eV": 3.04, "the_same_with_no_atom_moved_eV": 3.15, "element_as": "fcc Al (space group Fm-3m)", "change_of_net_moment_muB": 0.0}, "structure": {"cell": {"a": 3.055, "c": 13.717}, "sites": [["Ti", "4f", "1/3", "2/3", 0.5834], ["Al", "2c", "1/3", "2/3", 0.25], ["C", "2a", 0, 0, 0]], "relaxed_in": "r²SCAN", "starting_structure": "a calculated one from the Materials Project"}, "ground_state": {"method": "r²SCAN", "program": "dft", "energy_above_hull_meV_per_atom": 0, "magnetic_order": "none"}, "notes_on_the_results": {"notes": ["Relaxing moves the nearest atoms: 6 Ti by 0.02 Å outwards on average; 6 Al by 0.05 Å outwards on average.", "A learned potential (PET-OMat) gave DFT its first guess, and found no other low minimum by pushing the atoms around this vacancy."]}, "run_times": {"this_property": ["The learned potential PET-OMat, relaxations of a supercell with a vacancy (95 atoms, 1 defect position): 35 s on 16 vCPUs (AMD EPYC).", "r²SCAN relaxation in a fixed cell, 2 runs (18 k-points): 4.7 min (96 atoms, 4 steps) and 7.9 min (95 atoms, 5 steps) on 16 vCPUs (Intel Xeon).", "r²SCAN single point, 4 runs (95 atoms): from 93 s (18 k-points) to 7.4 min (180 k-points) on 16 vCPUs (Intel Xeon), summing to 19 min.", "r²SCAN single point, 2 runs (8 atoms): 6 s (2,160 k-points) and 7 s (216 k-points) on 4 vCPUs.", "Together these used 8.7 vCPU-hours.", "Its runs, timed or not, include those on the perfect crystal, but not any shared ones behind its element's energy."]}}